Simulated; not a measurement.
{"formula": "Mn3ZnC", "space_group": "Pm-3m", "property": "magnetic ground state among collinear orders", "method": {"name": "r²SCAN", "program": "dft", "known_error": "On metals of V to Ni other than oxides and halides in our tests, it told rightly whether a magnet has a net moment or is an antiferromagnet in 82 of 96, made strong magnets' net moments 14% too large on average, and gave moments to 13 of 22 that have no magnetic order."}, "notes": ["The moments are spins alone, and a site's is that within a sphere whose radius is about 0.4 of its atom's shortest bond.", "Moments that are too large can reverse the polarisation's sign, as they do in iron.", "In our tests r²SCAN made most magnetic metals' net moments too large, a few by over half. A weak moment can be several times too large, and even a large one may not be real.", "r²SCAN's large moments on Mn made several metals' volumes over 5% too large in our tests."], "caution": "Some of these results are doubtful; see the notes after them.", "values": {"magnetic_order": "ferromagnetic", "kind_of_order_is_decided_in_this_method": false, "net_moment_μB_per_formula_unit": 9.9, "magnetisation_T": 1.84, "site_moments_μB": {"Mn": 3.05, "Zn": -0.19, "C": -0.24}, "spin_polarisation_at_fermi_level_percent": -13, "list_of_orders": [{"order": "parallel spins", "energy_meV_per_magnetic_atom": 0}, {"order": "spins opposed in 1/4 of the Mn–Mn pairs at 2.81 Å and half of the bridged Mn–Mn pairs at 3.97 Å", "energy_meV_per_magnetic_atom": 8.9}, {"order": "spins opposed in 1/3 of the Mn–Mn pairs at 2.81 Å and 1/3 of the bridged Mn–Mn pairs at 3.97 Å", "energy_meV_per_magnetic_atom": 28}]}, "measured": ["Measured: ordered moment 1.6 μB (cubic, for Mn, ferromagnetic cubic phase, between 233 K and 380 K).", "Measured: saturation moment per atom 0.942 μB (cubic perovskite, ferromagnetic cubic phase, extrapolated from 231 K).", "Measured: saturation moment per atom 0.948 μB (perovskite, ferromagnetic, per Mn atom).", "Measured: saturation moment per atom 0.948 μB (perovskite, printed per Mn atom)."], "structure": {"cell": {"a": 3.97}, "sites": [["Mn", "3c", 0, 0.5, 0.5], ["Zn", "1a", 0, 0, 0], ["C", "1b", 0.5, 0.5, 0.5]], "relaxed_in": "r²SCAN", "starting_structure": "a calculated one from the Materials Project"}, "ground_state": {"method": "r²SCAN", "program": "dft", "energy_above_hull_meV_per_atom": 0}, "notes_on_the_results": {"notes": ["By their coarse meshes of k-points, the list's energies can be several meV off.", "The polarisation is averaged over about 0.1 eV, and is negative since it favours the minority spin.", "The magnetic order is undecided, since the lowest states are too close to rank with confidence. One of them has opposed spins and no net moment, and the values are for another.", "This is the lowest state found from six collinear starts. The list's distances and energies, per Mn, are from rougher runs with fewer k-points, on the structure relaxed from parallel spins. With the two compared states relaxed and with the full k-points, the best other state lies 1.7 meV per Mn higher. The list leaves out further states, from +87 up.", "By our own fit to the orders' energies, the couplings compete. So a non-collinear order, which this search leaves out, may be lower."]}}